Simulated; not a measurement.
{"formula": "Pb7Bi4Se13", "space_group": "C2/m", "property": "the gap, split-off energies, and Rashba and valley splittings of an insulator", "method": {"name": "a study of the band edges with spin–orbit coupling, starting from the crystal as relaxed in r²SCAN+rVV10", "program": "dft", "settings": {"functional": "r2SCAN"}, "run_in": "r²SCAN with spin–orbit coupling", "as_run": ["The DFT code calculated the crystal again in r²SCAN with spin–orbit coupling, self-consistently and with no atom moved."], "in_general": "The DFT code finds the band edges self-consistently with spin–orbit coupling, on the ground state's structure. A Rashba or other linear coefficient is half the slope at which the spins' branches part, from where time reversal joins them. In r²SCAN, split-off energies lie typically 5% under the measurements in Carrier and Wei (arXiv:cond-mat/0403409). One giant Rashba splitting matches Sakano's photoemission (arXiv:1205.3005). The gaps are too narrow. The DFT code gives the levels and spins. Our own scripts take their differences and slopes, and take the crystal field out of a split-off energy by Hopfield's model.", "caveats": ["The real crystal has Pb and Bi partly mixed. This is an ordered model of it."]}, "notes": ["The DFT code calculated the crystal again in r²SCAN with spin–orbit coupling, self-consistently and with no atom moved.", "The crystal has an inversion, which with time reversal keeps every level twofold, so no band's spins are split."], "values": {"band_gap_with_spin–orbit_coupling_in_r²SCAN_in_eV": 0.22, "split-off_energy_of_the_valence_edge_in_r²SCAN_in_eV": null, "spin_splitting_at_the_valence_edge_in_r²SCAN_in_meV": 0, "linear_coefficient_of_the_valence_edge's_spin_splitting_in_r²SCAN_in_eV_Å": 0, "share_of_Rashba's_pattern_in_the_valence_edge's_spins_in_r²SCAN_in_%": 0, "share_of_the_valence_edge's_spins_on_one_axis_in_r²SCAN_in_%": null, "overall_share_of_the_valence_edge's_spins_on_one_axis_in_r²SCAN_in_%": null, "split-off_energy_of_the_conduction_edge_in_r²SCAN_in_eV": null, "spin_splitting_at_the_conduction_edge_in_r²SCAN_in_meV": 0, "linear_coefficient_of_the_conduction_edge's_spin_splitting_in_r²SCAN_in_eV_Å": 0, "share_of_Rashba's_pattern_in_the_conduction_edge's_spins_in_r²SCAN_in_%": 0, "share_of_the_conduction_edge's_spins_on_one_axis_in_r²SCAN_in_%": null, "overall_share_of_the_conduction_edge's_spins_on_one_axis_in_r²SCAN_in_%": null, "valley_splitting_of_the_valence_edge_in_r²SCAN_in_meV": 0}, "structure": {"cell": {"a": 14.072, "b": 4.229, "c": 23.654, "beta": 96.79}, "sites": [["Pb", "2a", 0, 0, 0], ["Pb", "4i", 0.1472, 0, 0.5414], ["Pb", "4i", 0.2611, 0, 0.2844], ["Pb", "4i", 0.4799, 0, 0.163], ["Bi", "4i", 0.2571, 0, 0.9138], ["Bi", "4i", 0.4407, 0, 0.6234], ["Se", "2d", 0, 0.5, 0.5], ["Se", "4i", 0.0784, 0, 0.6518], ["Se", "4i", 0.1207, 0, 0.1178], ["Se", "4i", 0.1514, 0, 0.8071], ["Se", "4i", 0.2082, 0, 0.408], ["Se", "4i", 0.3672, 0, 0.0402], ["Se", "4i", 0.3834, 0, 0.7314]], "relaxed_in": "r²SCAN+rVV10", "starting_structure": "a calculated one from the Materials Project"}, "notes_on_the_results": {"notes": ["Band gap with the coupling: 0.22 eV, direct, at the zone-boundary point k = (1, 0, −0.5), against 0.80 eV without it. Here k is in the reciprocal axes of the conventional cell.", "Without the coupling, neither edge is a threefold level that lies clear of the other bands, so no split-off energy is given."]}, "run_times": {"this_calculation": ["r²SCAN single point (24 atoms, 20 k-points): 25 s on 4 vCPUs (AMD EPYC).", "r²SCAN single point (24 atoms, 80 k-points): 26 s on 16 vCPUs (AMD EPYC).", "r²SCAN single point with band energies, 3 runs (24 atoms, 40 k-points): from 14 s (bands at 11 k-points) to 45 s (bands at 98 k-points) on 16 vCPUs, summing to 77 s.", "r²SCAN+SOC single point with band energies (24 atoms, 40 k-points, with a search for the band edges over many further k-points): 66 s on 16 vCPUs (Intel Xeon).", "Together these used 47 vCPU-minutes."]}}